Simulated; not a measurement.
{"formula": "CaSiO3", "space_group": "P-1", "property": "orbital make-up of the electronic states", "method": {"name": "r²SCAN, with Löwdin's projections of the states", "program": "our DFT code", "known_error": "In our tests on 61 crystals, our DFT code and VASP agreed within 0.05 eV on a centre and 1 point on a share nine times in ten, but another choice of orbitals often changes a share by 10 to 60% of itself, and typically moves a centre by 0.1 eV, or by 0.3 for an early metal's d and 0.7 for a metal's p."}, "notes": ["Our DFT code projects the states on free atoms' orbitals, made orthogonal by Löwdin's method, and our own script averages over energy, so counts and shares are approximate.", "A shell's centre is the mean energy of the middle 80% of its filled states, over all its element's atoms, and its marks are the means around their 10% and 90% points. Its count includes its share of the bonds, so a formally empty shell has one too.", "What a shell has below the lowest energy that is counted, as in the 2s bands of N, O and F, is left out, so its count can be short.", "Energies are from the valence-band top, and states are counted down to −12 eV. A shell may have gaps between its marks, so its centre is a mean and needn't be a level. Weight in a distant band can pull a mark far out, and the centre too.", "The shares of the highest filled and the lowest empty state are means over any states that are degenerate with them. Those within 0.3 eV can differ, since a flatter band nearby can outweigh that state.", "The empty d shell of Ca is projected on for the shares, and not for the counts.", "The d shell of Ca is wide enough to take in part of the neighbours' states, so its weight in the filled states can be too high.", "The remaining notes are on the crystal's structure and ground state.", "The gap in r²SCAN is typically 20 to 30% too narrow, by our tests."], "caution": "Some of these results are doubtful; see the notes after them.", "structure": {"cell": {"a": 7.075, "b": 7.319, "c": 7.926, "alpha": 103.42, "beta": 95.33, "gamma": 90.06}, "sites": [["Ca", "2i", 0.029, 0.2509, 0.0054], ["Ca", "2i", 0.2601, 0.9235, 0.6994], ["Ca", "2i", 0.2633, 0.4295, 0.7041], ["Si", "2i", 0.2302, 0.5461, 0.3152], ["Si", "2i", 0.2307, 0.112, 0.315], ["Si", "2i", 0.4434, 0.7764, 0.1032], ["O", "2i", 0.0346, 0.5634, 0.1983], ["O", "2i", 0.0357, 0.036, 0.1963], ["O", "2i", 0.2346, 0.1269, 0.5184], ["O", "2i", 0.2358, 0.6326, 0.5199], ["O", "2i", 0.2724, 0.3207, 0.2798], ["O", "2i", 0.2998, 0.7312, 0.9289], ["O", "2i", 0.3299, 0.2265, 0.902], ["O", "2i", 0.4063, 0.6292, 0.2296], ["O", "2i", 0.4074, 0.9877, 0.2276]], "relaxed_in": "r²SCAN", "starting_structure": "a measured one from the Crystallography Open Database"}, "values": {"filled_shells": {"Si 3p": {"electrons_per_atom": 0.9, "centre_eV": -3.85, "lower_mark_eV": -6.7, "upper_mark_eV": -1.5}, "O 2p": {"electrons_per_atom": 5.2, "centre_eV": -2.09, "lower_mark_eV": -5.2, "upper_mark_eV": -0.4}}, "shares_within_0.3_eV_of_the_valence_band_top_percent": {"O 2p": 95, "Ca 3d": 2, "Si 3p": 1, "the rest": 2}, "shares_within_0.3_eV_of_the_conduction_band_bottom_percent": {"Ca 3d": 4, "O 2p": 3, "Si 3p": 2, "the rest": 91}, "shares_of_the_highest_filled_state_percent": {"O 2p": 97, "Ca 3d": 2, "the rest": 1}, "shares_of_the_lowest_empty_state_percent": {"Ca 3d": 3, "Si 3p": 2, "O 2p": 2, "the rest": 94}}, "ground_state": {"method": "r²SCAN", "program": "our DFT code", "energy_above_hull_meV_per_atom": 0, "magnetic_order": "none"}, "notes_on_the_results": {"notes": ["The rest of the states lies in shells that aren't named, such as most elements' outer s, or in no orbital, as between the atoms. At the conduction-band bottom it is so large that the named shells are a poor description. Most metals' empty p shells aren't projected on, so their neighbours' counts and shares take in part of that weight."]}, "run_times": {"this_property": ["Our DFT code, r²SCAN single point with density of states, 2 runs (30 atoms, 4×4×4 k-mesh, 8×8×8 k-mesh for the density of states): 1.7 to 2.8 min each on 16 vCPUs (AMD EPYC).", "Of these, the runs added for the analysis of the shells used 28 vCPU-minutes.", "Of these, the runs added for the analysis of the band edges used 44 vCPU-minutes."]}}